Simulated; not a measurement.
{"formula": "Mg3PtIn3Ge2", "space_group": "P-62m", "property": "optical response and colour of a metal", "method": {"name": "r²SCAN", "program": "dft", "known_error": "In our tests on 21 metals, its reflectance near 633 nm missed the measured one by 4 percentage points in the median, but by 19 to 28 in copper, TiN and AuAl₂, and in an earlier test by 38 in VN."}, "notes": ["The spectrum is that of independent particles, without local fields or spin–orbit coupling. The free electrons' damping isn't calculated, but taken as 0.1 eV. The transitions between bands are smeared by 0.1 eV, and their lifetimes, which would smooth peaks and dips, are left out.", "A reflectance is a flat surface's at normal incidence, and the colour is that of its mirror reflection in daylight. They and ε are means over polarisations. The film is free-standing and has that mean ε, and the sunlight is AM1.5G. The sphere is far smaller than the wavelength, and a value for a range is a mean over photon energy. The dip is the lowest clear local minimum from 390 to 750 nm, and its place is only rough.", "The lowest plasmon is taken as the first energy at which ε₁ rises through zero with an ε₂ under 2, or under 5 if that zero is sharp. The strongest peak of energy loss can lie far higher. Over 8 eV ε₁ often grazes zero, so the plasmon can be many eV wide, and another zero could have counted. Its energy hasn't been tested against measurement."], "values": {"unscreened_plasma_energy_of_free_electrons_eV": 4.01, "least_unscreened_plasma_energy_over_polarisations_eV": 3.25, "polarisation_of_plasmon_and_onset": "along c", "lowest_plasmon_eV": 13.73, "interband_onset_eV": null, "reflectance_percent": {"450 nm": 62, "550 nm": 59, "633 nm": 65, "650 nm": 65}, "permittivity_at_633_nm": {"ε1": 0.47, "ε2": 36}, "dip_in_reflectance": {"wavelength_nm": 530, "reflectance_percent": 59}, "interband_ε2": {"0.5 eV": 3.9, "0.75 eV": 12, "1 eV": 30, "1.25 eV": 35, "1.5 eV": 35, "2 eV": 34, "3 eV": 22, "5 eV": 6.0}, "colour_CIELAB": {"L*": 82, "a*": 4, "b*": -2, "C*": 4}, "sunlight_absorbed_by_an_opaque_piece_percent": 39, "daylight_through_a_10_nm_film_percent": 13, "width_of_hyperbolic_range_eV": 0.18, "absorption_of_a_small_sphere_in_water_um2_per_um3": {"400 to 700 nm": 9.6, "700 to 1350 nm": 2.9}, "mean_interband_ε2_from_800_to_2500_nm": 25}, "structure": {"cell": {"a": 7.209, "c": 4.11}, "sites": [["Mg", "3f", 0.387, 0, 0], ["Pt", "1a", 0, 0, 0], ["In", "3g", 0.7429, 0, 0.5], ["Ge", "2d", "1/3", "2/3", 0.5]], "relaxed_in": "r²SCAN", "starting_structure": "a calculated one from the Alexandria database"}, "ground_state": {"method": "r²SCAN", "program": "dft", "energy_above_hull_meV_per_atom": 70, "magnetic_order": "none"}, "notes_on_the_results": {"notes": ["The free electrons' plasma energy is 4.01 eV (3.3 across c and 5.2 along c). The plasmon is given for light polarised along c, where the crystal conducts best. That polarisation's ε₁ first rises through zero at 0.78 eV, but with an ε₂ of 11 that is too damped to count as a plasmon. The lowest zero that is sharp, or has little loss, is the plasmon at 13.73 eV.", "Up to 8 eV, the mean ε₂ of the transitions between bands has a local peak of 41 at 1.8 eV. For light polarised along c, the ε₂ of the transitions between bands is already over 1 at 0.3 eV, the lowest energy that is looked at, so no onset is given. A clear window, in which it stays under 1 just above the plasmon, is looked for only where the plasmon lies under 5 eV.", "At 633 nm, by axis, ε is 5.7 + 46i across c and −10 + 17i along c.", "The absorption of a small sphere of it in water has no strong, clear peak between 0.5 and 5 eV, but rises to 71 μm² per μm³ by 5 eV. The sphere's plasmon needs ε₁ near −3.5 and a small ε₂.", "From 0.55 eV to 0.73 eV the crystal is hyperbolic: ε₁ is negative for one polarisation and positive for another, and in both larger in size than ε₂. The loss matters least at 0.70 eV, where ε is 29 + 17i across c and −18 + 9.3i along c. Its lower end is set by the positive ε₁, and just beyond it ε is 14 + 14i across c. Its upper end is set by the negative ε₁, and just beyond it ε is −8.9 + 9.3i along c."]}, "run_times": {"this_property": ["r²SCAN single point with independent-particle optics (9 atoms, 396 k-points, 117 bands, k·p interpolation between the k-points): 1.8 min on 4 vCPUs (AMD EPYC)."]}}